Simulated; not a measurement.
{"title": "A matched pair for the selective deposition of Si₃N₄: SiH₃(NSi₂H₆), with BuSH as the inhibitor, on TiN(100) and on Si₃N₄", "precursor": "SiH₃(NSi₂H₆) [trisilylamine]", "inhibitor": "BuSH [butanethiol]", "series": ["Selective deposition: each precursor, after BuSH [butanethiol], on two surfaces. The first is bare TiN(100), and the second is amorphous Si₃N₄ with 4.3 NH₂ and 4.3 NH per nm²"], "method": "Plane-wave PAW DFT, on periodic slabs. Learned potentials quenched any glass and proposed the poses and paths, and r²SCAN+rVV10 refined the lowest, so it gives the structures, bond lengths and charges. The other functionals' energies are single points on those structures, with hybrids only where the slab has a gap. A lower pose or path may exist, and only a few sorts of first reaction were searched. On a layer those were up to three sorts at what is left of the surface, and one attack on the inhibitor.", "known_errors": "Such calculations failed our test of whether they predict a measured selectivity. A kinetic rule, which we fixed beforehand, turned their energies into a call of growth on one surface, on the other, or with no selectivity. It was right for 22 of 50 published cases (44%), where always saying “no selectivity” is right for 25. Of the 25 selective cases it got 6 and had 3 backwards, and it called 9 of the other 25 selective. Where all the functionals agreed it was right for 19 of 38. On 24 further cases it got 11, as does that same guess. This tests the slabs, the energies and that rule together, and says nothing of any one energy's accuracy. The simpler comparisons of rates that are given here weren't tested themselves, and neither they nor the methods' agreement should be read as a forecast of whether or where a film grows. Each surface is one small, ideal patch, which is taken to stay as it is. A rate is that of the most reactive site that was found, however scarce, so a face with few such sites can seem as reactive as one with many. Steps, grain boundaries, dirt, later reactions, the precursor's decomposition in the gas and the growth of nuclei are left out, so a ratio of first steps' rates isn't a film's selectivity. This method's transition states missed our check against measurements: r²SCAN+rVV10 put 18 of 19, mostly of small molecules on silicon and metals, lower against the gas than experiments do, and was off by 0.38 eV on average (76% of their mean size, or 3.7 decades in a rate at 250 °C), and rev-vdW-DF2 by 0.30 eV (59%). A second check judged r²SCAN+rVV10's mean errors by pass marks that we fixed beforehand. Its measurements are mostly of small molecules, and its desorptions mostly of weakly bound ones, near 200 K. The 55 free-energy barriers to desorption from metals were 22% off, mostly too high, which passes, but is no better than guessing one value for all (rev-vdW-DF2 was 30% off, mostly too low, and misses). Without Au and Ag r²SCAN+rVV10's error is 32%, which would miss. The 31 on bare oxides and graphite were 18% off, which passes (rev-vdW-DF2 was 29% off, and misses). The 20 prefactors of desorption were 1.5 decades off, mostly too high, which only just passes, but is no better than guessing one value for all. The 16 free-energy barriers to a first reaction on metals were 26% off, mostly too low, which misses (rev-vdW-DF2 was 26% off, mostly too low, and misses). The 14 free-energy barriers to a layer's decomposition on metals were 51% off, mostly too high, which misses, and is no better than guessing one value for all (rev-vdW-DF2 was 50% off, and misses). The worst was four times too high, in a perfect layer that left its fragments no free site, and 3 more layers gave no value. The 10 chances that a precursor reacts at a collision were 4.2 decades off, too high in 8, which misses, and is no better than guessing one value for all (rev-vdW-DF2 was 4.0 decades off, too high in 8, and misses). About half of those references are our estimates from the dose that saturates a face, whereas the calculation is for its best site. The 12 chances that H₂ or CH₄ reacts at a collision with a metal were 1.6 decades off, too high in 12, which passes (rev-vdW-DF2 was 1.0 decades off, too high in 10, and passes). The 43 full layers' densities were 27% off, which misses. On metals the outcome was right for 42 of 43 molecules that react on heating, and 18 of 27 that leave whole, which misses. Another 5 of its slowest cases hadn't ended. No rate was checked for a precursor of Mo, Ru or Hf, on a native oxide, or for any precursor on a layer. The Si₃N₄ slab isn't in its lowest form. The values here count from the slab as it was prepared, unless they say otherwise.", "definitions": "Energies are electronic ones, in eV, with no zero-point term. A binding energy, a top and a reaction energy count from the surface and the molecule apart, and are negative where they lie lower. A reaction's top is its highest saddle, or what stands in for one, and its products may lie higher still. Its barrier is that top above the whole molecule's bound state, as it's given. No barrier was searched between that state and the gas or a path's start, so the desorption barrier is taken as the binding's size. A reaction's values are those of the site where its path was followed, and its product may lie lower at another. A table of the fastest reaction's rates takes each method's own fastest at each temperature. But on a layer each reaction's way in from the gas was followed too, and gives the top where it's the harder step. A layer's loss counts from the intact layer, with any co-reactant apart. It's that of one of the better-held molecules, so a weaker one may go sooner, and the last ones later. A method that has no value for it is given r²SCAN+rVV10's in the fates. Those and the uptakes are a freshly dosed layer's, before any co-reactant. A star marks what is bound to the surface, and ·H a molecule or ligand that has taken up a hydrogen.", "rates": {"about": "Rates are by transition-state theory, from each named method's energies on r²SCAN+rVV10's structures, with a value for each temperature. The spread is the range of the methods' logarithms. rev-vdW-DF2 and optB88-vdW are close kin, so their agreement shows little. Gases are ideal, with their translation, rigid rotation, symmetry number and spin. Calculated vibrations are r²SCAN+rVV10's harmonic ones, of the whole molecule and of the surface's light atoms that it engages. A small imaginary one counts as real, and any under 50 cm⁻¹ is raised to that. Vibrations from the clean face are r²SCAN+rVV10's harmonic ones for the same sort of state without the inhibitor, so they leave out any entropy that crowding takes. Estimated vibrations come from a rule of ours, which turns a gas's rigid motions into soft vibrations and is fitted to calculated ones, so their prefactors are only typical ones. On 919 calculated states, most of them outside that fit, it misses the free energy's thermal part by 12% on average (about 13-fold in a rate at 280 °C), and by far more with bulky ligands, so it's shifted to match a like calculated state where there is one. Every site is taken to cover 0.2 nm², to match the calculated one, to ignore its neighbours and to trap each molecule that strikes it while it's empty. Desorption follows from that by detailed balance. “At once” marks a constant over kT/h, about 10¹³ s⁻¹, where this theory fails and no spread is given. A reaction's rate is how fast an unreacted site is converted for good, if that were its only reaction. A product can fall back until its by-product leaves, or until a further step uses it up, which is assumed to take a second. Only the time that a site spends unreacted is counted, so a rate can exceed that step's. A layer's group that leaves as a molecule counts as lost only once it's in the gas. An H atom that splits off an arriving molecule on a metal is assumed not to return. The rate includes the wait for a molecule, so it can't exceed the collisions, and methods that all reach that limit may still differ on the barrier. Tunnelling, other conformers and a weakly bound molecule's free gliding are left out, so the spread isn't the whole error. These are single steps on an ideal face, and not rates of growth.", "celsius": [150, 250, 350], "pressures_Pa": {"precursor": 10, "inhibitor": 100}}, "surfaces": {"TiN(100)": {"is": "bare TiN(100)", "work_function_eV": {"r²SCAN+rVV10": 2.79}}, "Si₃N₄": {"is": "amorphous Si₃N₄ with 4.3 NH₂ and 4.3 NH per nm²", "note": "This is one patch of 1.2 nm² of one glass, whose sites differ from each other and from other patches'. Its top has tetrahedra that share an edge, which may be unusually reactive.", "slab's_band_edges_from_the_vacuum_eV": {"r²SCAN+rVV10": {"highest_filled": -4.53, "lowest_empty": -0.76}, "HSE06-D3(BJ)": {"highest_filled": -5.15, "lowest_empty": -0.75}}}}, "precursor_on_the_clean_surfaces": {"TiN(100)": {"cell": "1.16 nm², 104 atoms before the gas, 3×3 k-points and 510 eV", "whole_molecule": {"held_by": "1 bond between its Si and the face's N, 2 bonds between its H and the face's Ti and 1 bond between its N and the face's Ti", "shortest_distances_Å": {"its Si to the face's N": 1.75, "its H to the face's Ti": 1.98, "its N to the face's Ti": 2.41}, "its_most_stretched_bond": "Si–H, by 10%", "bader_charge_of_the_bound_molecule_e": 0.05, "binding_energy_eV": {"r²SCAN+rVV10": -1.9, "rev-vdW-DF2": -1.55, "optB88-vdW": -1.6, "spread": "0.35 eV (18%)"}, "vibrations": "calculated", "desorption": {"log10_prefactor_per_second_at_250_C": 20.7, "log10_rate_constant_per_second": {"r²SCAN+rVV10": [-1.2, 3.0, 5.8], "rev-vdW-DF2": [3.0, 6.4, 8.6], "optB88-vdW": [2.4, 5.9, 8.3], "spread": [4.2, 3.4, 2.8]}}}, "fastest_reaction_by_r²SCAN+rVV10_at_250_C": {"equation": "SiH₃(NSi₂H₆) → SiH₂(NSi₂H₆)* + H*", "doubts": ["Some of these results are doubtful; see the notes after them."], "sort": "scission of its Si–H bond", "lengths_at_its_top_Å": {"Si–H, parting": 3.23}, "bader_charge_of_the_gas's_atoms_at_its_end_e": -0.81, "reaction_energy_eV": {"r²SCAN+rVV10": -1.28, "rev-vdW-DF2": -0.83, "optB88-vdW": -0.92, "spread": "0.45 eV (35%)"}, "vibrations": "calculated", "log10_prefactor_per_second_at_250_C": 13.1, "notes_on_the_results": {"doubts": ["By r²SCAN+rVV10 at 250 °C its H could return within a second, so its rate holds only if that H is carried off."]}}, "other_reactions": [{"equation": "SiH₃(NSi₂H₆) → SiH₃* + NSi₂H₆*", "doubts": ["Some of these results are doubtful; see the notes after them."], "r²SCAN+rVV10": {"reaction_energy_eV": -1.86}, "notes_on_the_results": {"doubts": ["Its top is a constrained structure, and no saddle.", "At 250 °C its product mostly falls back."]}}]}, "Si₃N₄": {"cell": "1.16 nm², 105 atoms before the gas, 1×1 k-points and 510 eV", "whole_molecule": {"held_by": "no bond or hydrogen bond, going by distances", "shortest_distances_Å": {"its Si to the face's N": 2.56}, "its_most_stretched_bond": "Si–N, by 3%", "bader_charge_of_the_bound_molecule_e": -0.05, "binding_energy_eV": {"r²SCAN+rVV10": -0.69, "rev-vdW-DF2": -0.64, "optB88-vdW": -0.81, "HSE06-D3(BJ)": -0.91, "ωB97M-V": -0.79, "spread": "0.27 eV (39%)"}, "vibrations": "calculated", "desorption": {"log10_prefactor_per_second_at_250_C": 17.5, "log10_rate_constant_per_second": {"r²SCAN+rVV10": [10.5, 11.9, 12.8], "rev-vdW-DF2": [11.2, 12.4, "at once"], "optB88-vdW": [9.1, 10.7, 11.8], "HSE06-D3(BJ)": [7.9, 9.8, 11.0], "ωB97M-V": [9.4, 11.0, 12.0], "spread": [3.3, 2.6, null]}}}, "fastest_reaction_by_r²SCAN+rVV10_at_250_C": {"equation": "N–H* + SiH₃(NSi₂H₆) → N–SiH₂(NSi₂H₆)* + H₂", "doubts": ["Some of these results are doubtful; see the notes after them."], "sort": "exchange of its H with the face's N–H", "lengths_at_its_top_Å": {"N–H, parting": 1.02, "Si–H, parting": 1.5, "H–H, forming": 2.61, "Si–N, forming": 1.99}, "reaction_energy_with_the_by_product_in_the_gas_eV": {"r²SCAN+rVV10": -0.98, "rev-vdW-DF2": -0.9, "optB88-vdW": -1.07, "HSE06-D3(BJ)": -1.08, "ωB97M-V": -1.04, "spread": "0.18 eV (18%)"}, "desorption_barrier_of_the_by_product_eV": {"r²SCAN+rVV10": 0.08, "rev-vdW-DF2": 0.09, "optB88-vdW": 0.11, "HSE06-D3(BJ)": 0.11, "ωB97M-V": 0.1, "spread": "0.03 eV"}, "vibrations": "calculated and estimated", "log10_prefactor_per_second_at_250_C": 12.1, "notes_on_the_results": {"doubts": ["Another proposed path, which might be lower, came to nothing in DFT.", "Its top has no imaginary vibration among the atoms that were moved, so it's very flat, or needs more of the face to move."]}}, "other_reactions": [{"equation": "N–H* + SiH₃(NSi₂H₆) → N–SiH₃* + disilazane", "r²SCAN+rVV10": {"reaction_energy_with_the_by_product_in_the_gas_eV": -0.24}}]}}, "inhibitor_on_the_clean_surfaces": {"TiN(100)": {"cell": "1.16 nm², 104 atoms before the gas, 3×3 k-points and 510 eV", "whole_molecule": {"held_by": "1 bond between its S and the face's Ti", "shortest_distances_Å": {"its S to the face's Ti": 2.68}, "bader_charge_of_the_bound_molecule_e": -0.04, "binding_energy_eV": {"r²SCAN+rVV10": -1.06, "rev-vdW-DF2": -0.93, "optB88-vdW": -1.07, "spread": "0.14 eV (13%)"}, "vibrations": "calculated", "desorption": {"log10_prefactor_per_second_at_250_C": 17.6, "log10_rate_constant_per_second": {"r²SCAN+rVV10": [6.0, 8.3, 9.8], "rev-vdW-DF2": [7.6, 9.6, 10.8], "optB88-vdW": [5.9, 8.2, 9.7], "spread": [1.7, 1.4, 1.1]}}}, "fastest_reaction_by_r²SCAN+rVV10_at_250_C": {"equation": "BuSH → SBu* + H*, by S–H scission, with the H going to the face's N", "doubts": ["Some of these results are doubtful; see the notes after them."], "sort": "scission of its S–H bond at the face's N", "lengths_at_its_top_Å": {"S–H, parting": 1.55, "H–N, forming": 1.45}, "bader_charge_of_the_gas's_atoms_at_its_end_e": -0.27, "vibrations": "calculated and estimated", "log10_prefactor_per_second_at_250_C": 13.4, "notes_on_the_results": {"doubts": ["By r²SCAN+rVV10 at 250 °C its H could return within a second, so its rate holds only if that H is carried off."]}}, "other_reactions": [{"equation": "BuSH → SBu* + H*, by S–H scission, on the face's metal atoms"}, {"equation": "BuSH → SH* + C₄H₉*"}]}, "Si₃N₄": {"cell": "1.16 nm², 105 atoms before the gas, 1×1 k-points and 510 eV", "whole_molecule": {"held_by": "1 hydrogen bond between its H and the face's N and 1 hydrogen bond between its S and the face's H", "shortest_distances_Å": {"its H to the face's N": 2.03, "its S to the face's H": 2.5}, "bader_charge_of_the_bound_molecule_e": -0.04, "binding_energy_eV": {"r²SCAN+rVV10": -0.77, "rev-vdW-DF2": -0.71, "optB88-vdW": -0.87, "HSE06-D3(BJ)": -0.88, "ωB97M-V": -0.77, "spread": "0.17 eV (22%)"}, "vibrations": "calculated", "desorption": {"log10_prefactor_per_second_at_250_C": 17.4, "log10_rate_constant_per_second": {"r²SCAN+rVV10": [9.4, 10.9, 11.9], "rev-vdW-DF2": [10.1, 11.5, 12.4], "optB88-vdW": [8.2, 9.9, 11.1], "HSE06-D3(BJ)": [8.0, 9.8, 11.0], "ωB97M-V": [9.4, 10.9, 11.9], "spread": [2.1, 1.7, 1.4]}}}, "fastest_reaction_by_r²SCAN+rVV10_at_250_C": {"equation": "NH₂* + BuSH → SBu* + NH₃", "sort": "condensation of its S–H with the face's N–H group", "lengths_at_its_top_Å": {"S–H, parting": 2.42, "H–N, forming": 1.02, "Si–S, forming": 2.84}, "reaction_energy_with_the_by_product_in_the_gas_eV": {"r²SCAN+rVV10": -0.19, "rev-vdW-DF2": -0.22, "optB88-vdW": -0.29, "HSE06-D3(BJ)": -0.34, "ωB97M-V": -0.2, "spread": "0.15 eV (79%)"}, "the_same_with_the_product_settled_to_a_lower_form_which_the_rates_do_not_use_eV": {"r²SCAN+rVV10": -0.32, "rev-vdW-DF2": -0.33, "optB88-vdW": -0.42, "HSE06-D3(BJ)": -0.46, "ωB97M-V": -0.36, "spread": "0.14 eV (44%)"}, "desorption_barrier_of_the_by_product_eV": {"r²SCAN+rVV10": 0.54, "rev-vdW-DF2": 0.51, "optB88-vdW": 0.57, "HSE06-D3(BJ)": 0.56, "ωB97M-V": 0.55, "spread": "0.06 eV (11%)"}, "vibrations": "calculated", "log10_prefactor_per_second_at_250_C": 11.6}, "other_reactions": [{"equation": "BuSH → SBu* + H*, by S–H scission, opening one of the face's Si–N bonds", "notes_on_the_results": {"doubts": ["At 250 °C its product mostly falls back."]}}]}}, "inhibitor_layers": {"TiN(100)": {"form": "a layer of C₄H₉S from BuSH, held by S–Ti bonds (BuSH → C₄H₉S* + ½ H₂)", "doubts": ["Some of these results are doubtful; see the notes after them."], "molecules_in_the_cell": 10, "molecules_per_nm2": 5.6, "height_Å": 7.6, "bonds_to_the_face": {"S–Ti": {"for_each_molecule": 1.8, "mean_Å": 2.59}}, "share_of_the_face_hidden_from_above": 1.0, "widest_opening_from_above_Å": 0.1, "widest_opening_with_one_missing_Å": 0.3, "energy_of_adding_the_first_eV": {"r²SCAN+rVV10": -1.57, "rev-vdW-DF2": -1.33, "optB88-vdW": -1.49, "spread": "0.24 eV (15%)"}, "loss_by_heat": {"equation": "C₄H₉S* → C₄H₉* + S*", "doubts": ["Like thiolates on this face pass their alkyl to a neighbour's S, over far lower tops. No such path was calculated here, so the layer may go sooner than this.", "Some of these results are doubtful; see the notes after them."], "reaction_energy_eV": {"r²SCAN+rVV10": 2.25, "rev-vdW-DF2": 2.47, "optB88-vdW": 2.38, "spread": "0.22 eV (10%)"}, "vibrations": "calculated and estimated", "notes_on_the_results": {"doubts": ["By r²SCAN+rVV10 at 250 °C its product mostly falls back, so its rate of crossing is an upper limit on its decomposing by this path.", "A stretch of its way has no located saddle, and a higher one may lie there.", "In C₄H₉S* → C₄H₉* + S* nothing was followed to the gas. Its products lie where the path ended, which may be far above their lowest places. So the molecule may decompose nearly as fast as it crosses that top.", "The layer is crowded, in that its weakest molecule gains up to 0.6 eV less than a lone one in r²SCAN+rVV10. Any one molecule's loss can relieve that, so a fast loss may only thin the layer."]}}, "notes_on_the_results": {"doubts": ["The program warned of the cell with 8 molecules (density in vacuum).", "The program warned of the cell with 10 molecules (density in vacuum).", "The program warned of the cell with 11 molecules (density in vacuum)."]}}, "Si₃N₄": {"height_Å": 4.0, "bonds_to_the_face": {"S–Si": {"for_each_molecule": 1.0, "mean_Å": 2.16}}, "share_of_the_face_hidden_from_above": 0.75, "widest_opening_with_one_missing_Å": 5.9, "face's_protons_left_in_the_cell": {"N–H": 9}, "energy_of_adding_the_first_eV": {"r²SCAN+rVV10": -0.42, "rev-vdW-DF2": -0.42, "optB88-vdW": -0.54, "HSE06-D3(BJ)": -0.61, "ωB97M-V": -0.45, "spread": "0.19 eV (45%)"}, "notes_on_the_results": {"doubts": ["By r²SCAN+rVV10 this form wouldn't be taken up in 100 s at 100 Pa and then stay for a second, between 100 and 300 °C, so the layer may not form."]}}}, "precursor_on_a_full_layer": {"Si₃N₄": "It wasn't calculated, since this layer isn't shown to stay at any of these temperatures, by any of the methods."}, "precursor_on_a_layer_with_one_molecule_missing": {"TiN(100)": {"cell": "1.78 nm², with 286 atoms in the slab and its layer, 2×2 k-points and a cutoff of 510 eV", "not_searched": ["The products of scission of its Si–NSi₂H₆ bond didn't keep their bonds as DFT relaxed them."], "whole_molecule": {"held_by": "no bond or hydrogen bond, going by distances", "shortest_distances_Å": {"its Si to an inhibitor's H": 3.0}, "height_of_its_Si_above_the_undisturbed_layer's_highest_heavy_atom_Å": 3.0, "bader_charge_of_the_bound_molecule_e": 0.01, "binding_energy_eV": {"r²SCAN+rVV10": -0.38, "rev-vdW-DF2": -0.38, "optB88-vdW": -0.56, "spread": "0.18 eV (47%)"}, "vibrations": "estimated", "desorption": {"log10_rate_constant_per_second": {"r²SCAN+rVV10": [12.9, "at once", "at once"], "rev-vdW-DF2": [12.9, "at once", "at once"], "optB88-vdW": [10.7, 11.7, 12.4], "spread": [2.2, null, null]}}}, "fastest_reaction_by_r²SCAN+rVV10_at_250_C": {"equation": "SiH₃(NSi₂H₆) → SiH₂(NSi₂H₆)* + H*", "doubts": ["Some of these results are doubtful; see the notes after them."], "sort": "scission of its Si–H bond", "lengths_at_its_top_Å": {"Si–H, parting": 2.39}, "reaction_energy_eV": {"r²SCAN+rVV10": 0.1, "rev-vdW-DF2": 0.28, "optB88-vdW": 0.05, "spread": "0.23 eV (230%)"}, "vibrations": "from the clean face and estimated", "log10_prefactor_per_second_at_250_C": 8.5, "notes_on_the_results": {"doubts": ["By r²SCAN+rVV10 at 250 °C its H could return within a second, so its rate holds only if that H is carried off.", "The search met a form of the layer that lies 0.19 eV below the one that it was given, and its energies count from that."]}}, "other_reactions": [{"equation": "[C₄H₉S]* + SiH₃(NSi₂H₆) → NSi₂H₆* + [C₄H₉S]SiH₃, where the inhibitor's group is in square brackets", "doubts": ["Some of these results are doubtful; see the notes after them."], "r²SCAN+rVV10": {"reaction_energy_with_the_by_product_in_the_gas_eV": -0.03}, "notes_on_the_results": {"doubts": ["Its saddle wasn't followed down to the reactants and the products.", "The surface without what leaves was built afresh from the undisturbed layer, which gave a lower form than the search's own. No path to that form was searched.", "The search met a form of the layer that lies 0.19 eV below the one that it was given, and its energies count from that.", "Other bonds changed too, or an inhibitor was pushed up, and the energies include that."]}}], "notes_on_the_results": {"doubts": ["The search met a form of the layer that lies 0.19 eV below the one that it was given, and its energies count from that."]}}, "Si₃N₄": "It wasn't calculated, since this layer isn't shown to stay at any of these temperatures, by any of the methods."}, "comparison": {"about": "These are calculated steps on ideal slabs, and no forecast of whether or where a film grows, even where the methods agree. A rule that we built on such steps called 22 of 50 published cases of selective deposition rightly (44%), where always saying “no selectivity” gets 25. What follows comes from the same states as the rates above. The precursor's uptake is how often an empty site gains it for at least a second. Where the bound molecule stays that long, every collision is assumed to count, less any that a calculated saddle before that state turns back. Otherwise it's the collisions times the chance of its likeliest reaction that leaves its central atom there. It has a range where a product can fall back or carry that atom off, or where the whole molecule, if it ignored its neighbours, would fill most sites but leaves within a second, as the further step that uses that state up takes a second or no time. Where r²SCAN+rVV10 has a by-product leave within that second, its calculated exit is the further step, and gives no range. By our own criterion the inhibitor stays where a lone molecule takes the layer's form within 100 s at 100 Pa, and then can't return to the gas within a second. A form that loses an H to a metal, or an acidic one to a bare metallic nitride's N or a metal's adsorbed O (whose hop to the metal is assumed), stays instead unless it's over 0.2 eV uphill in free energy, with that H adsorbed or gone as H₂ at 0.1 Pa, and always where we lack the H's energy. The layer is then taken to be complete, unless heat removes one of its molecules, or takes one over the top of a scission on a metal (other than a β hydrogen's), within a second, which may only thin it, and the precursor then has no rate. Nor has it where a form that wouldn't last crosses such a top, or loses one of two fragments other than H, sooner than it returns to the gas. Otherwise, where no form stays the surface is taken to be clean, though a few molecules may still break there, and where only another form does, whose layer wasn't calculated, the precursor has no rate. A layer is full by our own cut-off on what a further molecule gains, and a missing molecule's site is as it was before the inhibitor came. Further bonds, cross-links and reactions of a molecule's leftover ligands are left out, and only a few sorts of loss were searched. A form that has given off a by-product is assumed not to return, though on a hydroxylated oxide it might, by taking a neighbouring OH's proton.", "the_inhibitor's_fate": {"TiN(100)": {"note": "These leave out a possible way of decomposing, which wasn't searched.", "r²SCAN+rVV10": ["stays", "stays", "stays"], "rev-vdW-DF2": ["stays", "stays", "stays"], "optB88-vdW": ["stays", "stays", "stays"]}, "Si₃N₄": {"r²SCAN+rVV10": ["reacts too slowly to stay", "reacts too slowly to stay", "reacts too slowly to stay"], "rev-vdW-DF2": ["reacts too slowly to stay", "reacts too slowly to stay", "reacts too slowly to stay"], "optB88-vdW": ["reacts too slowly to stay", "reacts too slowly to stay", "reacts too slowly to stay"], "HSE06-D3(BJ)": ["reacts too slowly to stay", "reacts too slowly to stay", "reacts too slowly to stay"], "ωB97M-V": ["reacts too slowly to stay", "reacts too slowly to stay", "reacts too slowly to stay"]}}, "log10_of_the_precursor's_uptake_on_TiN(100)_over_that_on_Si₃N₄": {"without the inhibitor": {"r²SCAN+rVV10": [9.0, 8.3, 7.4], "rev-vdW-DF2": ["8.3 to 9.9", "6.3 to 9.0", "5.0 to 8.4"], "optB88-vdW": [7.7, "5.8 to 7.8", "4.6 to 7.4"], "spread": [2.2, 2.5, 2.8]}}, "at_250_C": {"the inhibitor": "By r²SCAN+rVV10, on TiN(100) the inhibitor stays, and on Si₃N₄ it reacts too slowly to stay. On TiN(100) the layer's form lasts only if the H that it loses is carried off. On TiN(100) the layer may decompose far sooner than calculated, by a scission that wasn't searched. On TiN(100) no rate is given for the layer's loss by NH₃. On Si₃N₄ the inhibitor would react in about 10^4.7 s, so a longer dose or a slightly lower barrier would leave some of it.", "without the inhibitor": "By r²SCAN+rVV10, on TiN(100) the precursor is taken up by reacting (SiH₃(NSi₂H₆) → SiH₂(NSi₂H₆)* + H*), at about 10^4 s⁻¹. On TiN(100) that holds only if the H that it loses doesn't return. On Si₃N₄ the precursor is taken up by reacting (N–H* + SiH₃(NSi₂H₆) → N–SiH₂(NSi₂H₆)* + H₂), at about 10^-4 s⁻¹. On Si₃N₄ that reaction may have an easier way than the one that is given, so the rate may be too low. Its calculated uptake is at least tenfold faster on TiN(100) by all 3 methods."}}, "run_times": {"about": "Measured hours of all the calculations that this pair draws on, most of which other records share. A card is a GPU.", "programs": ["dft", "dft", "PET-MAD-S 1.6.0", "simple-dftd3 1.7"], "r²SCAN+rVV10": {"core_hours": 1532.93}, "rev-vdW-DF2": {"core_hours": 138.76}, "optB88-vdW": {"core_hours": 170.19}, "HSE06-D3(BJ)": {"core_hours": 14.13, "card_hours": 0.07}, "ωB97M-V": {"core_hours": 26.0, "card_hours": 0.12}, "searches, and other runs": {"core_hours": 982.69, "card_hours": 0.26}}}